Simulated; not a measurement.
{"formula": "K3Ra2AmO6", "space_group": "C2/m", "property": "Bader charges", "method": {"name": "r²SCAN, with Bader's analysis of the density", "program": "our DFT code", "known_error": "In our tests on over 100 crystals, our DFT code's and VASP's mean charges of an element differed by 0.01 e in the median, and by about 0.3 e at most, in perchlorates, where our DFT code's match a calculation with all the electrons."}, "notes": ["A Bader charge is not an oxidation state: in a salt it's usually smaller, and in an alloy it also counts how the atoms share the space.", "Our own script averages the atoms' charges, and gives any maximum of the density on a bond between two like atoms of a non-metal or metalloid to those atoms.", "The values leave out spin–orbit coupling.", "The remaining notes are on the crystal's structure and ground state.", "Nearly all the compounds of Am and Ra from which the hull is built are copies of like elements' compounds, so a missing competing phase is likelier than usual.", "A partly filled 5f shell has several states in r²SCAN, and a calculation can end in one that is up to 0.1 eV per atom above the lowest, with another gap and another ranking of the magnetic orders. In our tests against measurement, r²SCAN bound trivalent americium too weakly, by about 0.8 eV for each Am atom, and tetravalent by 0.4. So it can make americium divalent where it really isn't.", "r²SCAN puts the filled 5f levels of americium too high and the empty ones too low, so the real gap may be much wider than r²SCAN's, as it was by 1.5 to 2 eV in our tests of three dioxides.", "With spin–orbit coupling a gap in r²SCAN is usually too narrow, so it needn't be nearer the real one than the gap without.", "r²SCAN can choose the wrong magnetic order, or give one to a crystal that really has none."], "caution": "The crystal's structure or ground state is in some doubt; see the notes after the results.", "structure": {"cell": {"a": 6.67, "b": 11.674, "c": 6.563, "beta": 109.94}, "sites": [["K", "2a", 0, 0, 0], ["K", "4g", 0, 0.3489, 0], ["Ra", "4h", 0, 0.168, 0.5], ["Am", "2d", 0, 0.5, 0.5], ["O", "4i", 0.2919, 0, 0.6925], ["O", "8j", 0.1999, 0.3665, 0.7006]], "relaxed_in": "r²SCAN", "starting_structure": "a guess, made by putting other elements into another crystal's structure, with its cell estimated from like compounds, by learned potentials and a fit to DFT's volumes"}, "values": {"mean_charges_e": {"K": 0.82, "Ra": 1.56, "Am": 2.35, "O": -1.32}, "mean_basin_volumes_Å3": {"K": 20.9, "Ra": 28.9, "Am": 15.0, "O": 17.4}}, "ground_state": {"method": "r²SCAN", "program": "our DFT code", "energy_above_hull_meV_per_atom": 0, "magnetic_order": "ferromagnetic", "kind_of_order_is_decided_in_this_method": false}, "notes_on_the_results": {"notes": ["The remaining notes are on the crystal's structure and ground state.", "The ground state's moments on americium are the spins alone, without the orbital moments that spin–orbit coupling brings. The real moments on americium, and their order, may be quite different, or they may vanish.", "The magnetic order is undecided, since the lowest states are too close to rank with confidence.", "The gap depends on the order: in r²SCAN and on the same k-points, another state, with opposed spins and no net moment, has a gap that is 0.12 eV wider."]}, "run_times": {"this_property": ["Our DFT code, r²SCAN single point with Bader charges (12 atoms, 192 k-points, spin-polarised): 40 s on 16 vCPUs (Intel Xeon)."]}}